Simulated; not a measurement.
{"formula": "C14H6Ag2N2NiO10", "space_group": "P-1", "property": "Bader charges", "method": {"name": "r²SCAN+rVV10, with Bader's analysis of the density", "program": "our DFT code", "known_error": "In our tests on over 100 crystals, our DFT code's and VASP's mean charges of an element differed by 0.01 e in the median, and by about 0.3 e at most, in perchlorates, where our DFT code's match a calculation with all the electrons."}, "notes": ["Sites are numbered by element in the order of the structure's list, and are given only where an element's atoms differ by 0.05 e or more.", "A Bader charge is not an oxidation state: in a salt it's usually smaller, and in an alloy it also counts how the atoms share the space.", "Our own script averages the atoms' charges, and gives any maximum of the density on a bond between two like atoms of a non-metal or metalloid to those atoms.", "The remaining notes are on the crystal's structure and ground state.", "Without a U, the gap in r²SCAN+rVV10 of a compound with moments on an open d shell can be several times too narrow.", "r²SCAN+rVV10 can choose the wrong magnetic order, or give one to a crystal that really has none."], "caution": "The crystal's structure or ground state is in some doubt; see the notes after the results.", "structure": {"cell": {"a": 4.836, "b": 8.613, "c": 9.15, "alpha": 93.63, "beta": 95.32, "gamma": 105.09}, "sites": [["Ag", "2i", 0.4047, 0.0318, 0.6398], ["Ni", "1a", 0, 0, 0], ["C", "2i", 0.006, 0.4303, 0.7518], ["C", "2i", 0.1362, 0.3378, 0.3215], ["C", "2i", 0.1534, 0.5, 0.3455], ["C", "2i", 0.1863, 0.5268, 0.8682], ["C", "2i", 0.2025, 0.6894, 0.8893], ["C", "2i", 0.2891, 0.2405, 0.4146], ["C", "2i", 0.4047, 0.8029, 0.0091], ["O", "2i", 0.0573, 0.9087, 0.8056], ["O", "2i", 0.1886, 0.2002, 0.5322], ["O", "2i", 0.3046, 0.8945, 0.09], ["O", "2i", 0.34, 0.2064, 0.9794], ["O", "2i", 0.4972, 0.7898, 0.6357], ["N", "2i", 0.0352, 0.7514, 0.7956], ["H", "2i", 0.0039, 0.6965, 0.2648], ["H", "2i", 0.2853, 0.5702, 0.4413], ["H", "2i", 0.3134, 0.4742, 0.9437]], "relaxed_in": "r²SCAN+rVV10", "starting_structure": "a measured one from the Crystallography Open Database"}, "values": {"mean_charges_e": {"Ag": 0.7, "Ni": 1.39, "C": 0.65, "O": -1.11, "N": -0.74, "H": 0.11}, "charges_of_unlike_sites_e": {"C1": 0.0, "C2": 0.45, "C3": 0.03, "C4": 0.02, "C5": 0.45, "C6": 1.82, "C7": 1.8, "O1": -0.67, "O2": -1.21, "O3": -1.23, "O4": -1.24, "O5": -1.23}, "mean_basin_volumes_Å3": {"Ag": 21.7, "Ni": 8.8, "C": 8.4, "O": 14.3, "N": 8.5, "H": 5.6}}, "ground_state": {"method": "r²SCAN+rVV10", "program": "our DFT code", "energy_above_hull_meV_per_atom": 335, "magnetic_order": "antiferromagnetic"}, "notes_on_the_results": {"notes": ["The remaining notes are on the crystal's structure and ground state.", "The crystal's relaxation moved far from the starting structure.", "Its volume ends 6% smaller than in the measured structure from which it began. The calculation leaves out thermal and zero-point expansion."]}, "run_times": {"this_property": ["Our DFT code, r²SCAN+rVV10 single point with Bader charges (70 atoms, 60 k-points, spin-polarised): 3.0 min on 16 vCPUs (AMD EPYC)."]}}